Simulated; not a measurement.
{"formula": "BaAgSb", "space_group": "P-6m2", "property": "relaxed structure and formation energy", "method": {"name": "r²SCAN+rVV10", "program": "dft"}, "notes": ["A learned potential took the relaxation's first steps, and DFT finished it. No distortion of lower symmetry was looked for, except any that an order of spins or orbitals brings, so the crystal may be unstable against one.", "The values with spin–orbit coupling rest on a further run, with no atom moved. All the others leave it out.", "The hull is built from a list of measured and predicted phases of these elements, in the same method. Most of those were relaxed by a learned potential and then loosely by DFT, which in a few left the potential's cell as it was.", "In our tests the cohesive energies of 22 transition metals missed by 0.4 eV per atom on average, and a compound carries its elements' errors in proportion.", "A label such as Ba1 counts that element's sites, in the structure's order.", "The formation energy is relative to bcc Ba, fcc Ag and rhombohedral Sb.", "With spin–orbit coupling a gap in r²SCAN+rVV10 is usually too narrow, so it needn't be nearer the real one than the gap without."], "caution": "Some of these results are doubtful; see the notes after them.", "structure": {"cell": {"a": 4.827, "c": 13.933}, "sites": [["Ba", "1a", 0, 0, 0], ["Ba", "2g", 0, 0, 0.3345], ["Ag", "1d", "1/3", "2/3", 0.5], ["Ag", "2i", "2/3", "1/3", 0.167], ["Sb", "1f", "2/3", "1/3", 0.5], ["Sb", "2h", "1/3", "2/3", 0.1696]], "relaxed_in": "r²SCAN+rVV10", "before_relaxation": {"source": "a calculated one from the Alexandria database", "space_group": "P-6m2", "cell": {"a": 4.885, "c": 14.175}, "sites": [["Ba", "1a", 0, 0, 0], ["Ba", "2g", 0, 0, 0.3344], ["Ag", "1d", "1/3", "2/3", 0.5], ["Ag", "2i", "2/3", "1/3", 0.1676], ["Sb", "1f", "2/3", "1/3", 0.5], ["Sb", "2h", "1/3", "2/3", 0.1691]]}}, "values": {"formation_energy_eV_per_atom": -0.914, "energy_above_hull_meV_per_atom": 11, "cohesive_energy_eV_per_atom": 3.64, "band_gap_eV": 0.27, "gap_is_direct": false, "least_direct_gap_eV": 0.59, "density_g_per_cm3": 6.5, "volume_Å3_per_atom": 31.24, "magnetic_order": "none", "formation_energy_with_spin_orbit_eV_per_atom": -0.915, "band_gap_with_spin_orbit_eV": 0.13, "least_direct_gap_with_spin_orbit_eV": 0.45, "dimensions_of_bonding": 3, "is_polar": false, "nearest_neighbours_Å": {"Ag–Sb": 2.79, "Ba–Sb": 3.61, "Ba–Ag": 3.62}, "neighbours": {"Ba1": "6 Ag at 3.63 Å and 6 Sb at 3.65 Å", "Ba2": "6 Sb (3 at 3.61 and 3 at 3.62 Å) and 6 Ag (3 at 3.62 and 3 at 3.63 Å)", "Ag1": "3 Sb at 2.79 Å and 6 Ba at 3.62 Å", "Ag2": "3 Sb at 2.79 Å and 6 Ba at 3.63 Å", "Sb1": "3 Ag at 2.79 Å and 6 Ba at 3.62 Å", "Sb2": "3 Ag at 2.79 Å and 6 Ba (3 at 3.61 and 3 at 3.65 Å)"}, "lowest_mixture_of_other_formulas": [{"formula": "Ba5Sb4", "space_group": "Cmce", "share_of_atoms": 0.5, "formation_energy_eV_per_atom": -1.316, "structure_is_from": "the Materials Project"}, {"formula": "BaAg2Sb2", "space_group": "C2/m", "share_of_atoms": 0.278, "formation_energy_eV_per_atom": -0.583, "structure_is_from": "our own calculations"}, {"formula": "Ag", "share_of_atoms": 0.222}], "energy_above_that_mixture_meV_per_atom": -95}, "measured": ["Measured on BaAgSb (P63/mmc): volume 30.99 Å³/atom (diffraction)."], "notes_on_the_results": {"notes": ["With a gap as narrow as this crystal's, r²SCAN+rVV10 can put the wrong valley lowest, as it does in Ge.", "The crystal lies 11 meV per atom above another structure of this formula, one from the Materials Project in space group P6_3/mmc. That structure has a formation energy of −0.925 eV per atom and 31.1 Å³ per atom, and is listed with 6 atoms in its primitive cell. On its own mesh of k-points, that structure's gap is 0.2 eV in r²SCAN+rVV10 (a full calculation, which looks between those k-points, may find it up to 1 eV narrower, or closed).", "No moments survive from a start with parallel spins.", "The band gap is indirect, from A to M. The least direct gap lies at A.", "In r²SCAN+rVV10, a gap as narrow as this crystal's is often half the real one, or less."], "on_the_method": {"known_error": "On compounds with a large volume per atom in our tests, it missed measured formation enthalpies by 0.06 eV per atom and volumes by 1.7% on average. Its competing phases and elements may have used any of our builds. Put on one zero, their energies agreed within 0.13 meV per atom in nine of ten, but about one magnetic run in fifty ended in another state."}}, "run_times": {"relaxation_and_ground_state": ["The learned potential PET-MAD, first guess at the structure, which DFT may not use (9 atoms): 12 s on 4 vCPUs (AMD EPYC).", "r²SCAN+rVV10 single point, 6 runs (9 atoms): from 8 s (50 k-points, light settings) to 16 s (50 k-points, spin-polarised) on 4 vCPUs (AMD EPYC), summing to 74 s.", "r²SCAN+rVV10 relaxation (9 atoms, 72 k-points, 5 steps): 15 s on 4 vCPUs (AMD EPYC).", "r²SCAN+rVV10 single point with band energies (9 atoms, 147 k-points, bands at 64 k-points): 11 s on 16 vCPUs (AMD EPYC).", "r²SCAN+rVV10 single point with band energies (9 atoms, 147 k-points, bands at 19 k-points): 19 s on 4 vCPUs (AMD EPYC).", "r²SCAN+rVV10+SOC single point with band energies, 2 runs (9 atoms, 50 k-points): 13 s (bands at 8 k-points) and 13 s (with a search for the band edges over many further k-points) on 16 vCPUs (AMD EPYC).", "Together these used 18 vCPU-minutes."]}}